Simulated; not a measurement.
{"formula": "Ba2DySbO6", "space_group": "Fm-3m", "property": "point defect", "of": {"defect": "O vacancy"}, "method": {"name": "HSE06 supercell at one k-point, with the atoms held where r²SCAN left them after a search in PBEsol, and corrected for its size", "program": "VASP 6.6.1, with our DFT code for the band gap and the permittivities, and pydefect 0.10.1 for the correction", "known_error": "Seven anion vacancies' levels were 0.5 eV from measured ones on average."}, "notes": ["Charges from +2 to 0 were calculated, in a supercell of 60 atoms whose images lie 10.3 Å apart. There, at one mean-value k-point, away from Γ, VASP relaxed seven defect structures with PBEsol, and then, with r²SCAN, the best at each charge that the defect held. A relaxation stops, often at its first step in the second functional, once it is predicted to gain under 4 meV more in the first or 8 meV in the second, and that gain is counted. One that runs out of steps may have up to 50 meV left. The size correction (after Kumagai and Oba) uses a static permittivity of 22.", "The remaining notes are on the crystal's structure and ground state.", "Dy is calculated as trivalent, with its 4f electrons held in the core, so their moment and levels are left out. Its PAW file is pslibrary's, regenerated with an added f projector that was set by agreement with VASP.", "The gap in r²SCAN is usually too narrow, but the 4f levels that are left out, above all Pr's and Tb's, can really lie inside a wide gap, and make the real one narrower still.", "The ground state's values with spin–orbit coupling are our DFT code's without it, plus the changes that VASP finds in r²SCAN, since our DFT code can't add it with our PAW files that hold 4f electrons in the core."], "caution": "Some of these results are doubtful; see the notes after them.", "values": {"host_band_gap_eV": 5.64, "stable_charges": [2, 1, 0], "further_charges_may_be_stable": true, "transition_levels": [{"charges": "+2/+1", "above_valence_band_eV": 2.62, "below_conduction_band_eV": 3.02}, {"charges": "+1/0", "above_valence_band_eV": 2.63, "below_conduction_band_eV": 3.01}]}, "structure": {"cell": {"a": 8.434}, "sites": [["Ba", "8c", 0.25, 0.25, 0.25], ["Dy", "4a", 0, 0, 0], ["Sb", "4b", 0.5, 0.5, 0.5], ["O", "24e", 0.2639, 0, 0]], "relaxed_in": "r²SCAN", "starting_structure": "a measured one from the Crystallography Open Database"}, "ground_state": {"method": "r²SCAN", "program": "our DFT code", "energy_above_hull_meV_per_atom": 0, "magnetic_order_without_4f_moments": "none"}, "notes_on_the_results": {"notes": ["VASP then ran HSE06 on three of the defect's structures and on the perfect cell, with the atoms held. Those are the states that were stable in r²SCAN or might become so, and the hybrid hasn't tested any other charge. The valence-band top is the perfect cell's highest level, moved by r²SCAN's step from its k-point to the true top, and the gap of 5.6 eV is HSE06's by our DFT code. These values leave out spin–orbit coupling, which hardly changes the ground state's gap. The 4f electrons of Dy are held in the core, so any band edge, level or trapping that they would bring is left out.", "As the Fermi level rises through the gap, the defect's charge goes from +2 to +1, then 0. (+2/+1) lies 2.62 eV above the valence-band top and 3.02 eV below the conduction-band bottom. (+1/0) lies 2.63 eV above the valence-band top and 3.01 eV below the conduction-band bottom. No negative state was found to be stable in the gap.", "Counting from the valence-band top, the study from r²SCAN's energies, in the same gap, has (+2/+1) at 2.54 eV; (+1/0) at 2.66 eV.", "At a charge of +2, its nearest Sb (at first 1.99 Å away) moves about 0.1 Å outwards, and its nearest Dy (at first 2.23 Å away) moves about 0.1 Å outwards. At a charge of +1, with one unpaired electron and 79% of the atoms' spin on one Sb and four O, its nearest Sb (at first 1.99 Å away) moves by under 0.05 Å on average, and its nearest Dy (at first 2.23 Å away) moves about 0.1 Å outwards. At a charge of 0, its nearest Sb (at first 1.99 Å away) moves about 0.2 Å inwards, and its nearest Dy (at first 2.23 Å away) moves about 0.1 Å outwards.", "No run was made at a negative charge, since the search stops where PBEsol shows no level of the defect's own for more electrons, so such a state isn't ruled out.", "The charge +1 is stable by only 0.01 eV, which is within this method's error, so it may not be stable at all. HSE06 often makes so wide a gap too narrow, by a few tenths of an eV or, in the widest, by over 2 eV, so levels may lie further from one edge or both than is given, and one just inside the true gap may be missed."]}, "run_times": {"this_property": ["Our DFT code, r²SCAN single point (10 atoms, 4×4×4 k-mesh): 7 s on 4 vCPUs (Intel Xeon Platinum 8488C).", "Our DFT code, HSE06 single point with band energies (10 atoms, 4×4×4 k-mesh, bands at 1 k-point): 17 s on 16 vCPUs (Intel Xeon).", "Our DFT code, r²SCAN single point with band energies (10 atoms, 5×5×5 k-mesh, bands at 4 k-points): 6 s on 4 vCPUs (Intel Xeon).", "Our DFT code, r²SCAN DFPT Γ-point phonons, permittivity and Born charges with their ground state (10 atoms, 4×4×4 k-mesh, 4×4×4 k-mesh for the field's response in a reduced basis, 8×8×8 k-mesh for the sum of the electric susceptibility): 5.1 min on 4 vCPUs (Intel Xeon 6975P-C).", "pydefect, finite-size charge corrections, 8 runs: 1 to 2 s each on 4 vCPUs (AMD EPYC), summing to 15 s.", "Its runs, timed or not, include those on the perfect crystal, and the semilocal search for the defect's structures."]}}